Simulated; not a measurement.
{"formula": "Mn3O2F4", "space_group": "Pmn2_1", "property": "band gap", "method": {"name": "HSE06, without phonons or spin–orbit coupling", "program": "dft", "known_error": "In our tests on 44 magnetic insulators of 3d metals, HSE06 missed the measured gap, mostly an edge of absorption, by 0.7 eV on average, and was usually too wide."}, "notes": ["The least direct gap is taken within one spin.", "HSE06's band edges were sought on its k-mesh, at points where the ground state's bands lie at or near their edges, and where its own levels pointed to a narrower gap. So a place that symmetry doesn't fix is usually taken from those bands, and is only rough.", "HSE06 can hold up moments and open a false gap in a compound that is really a metal, as many with one d electron or a mixed valence are.", "Coordinates of k are in the reciprocal axes of the conventional cell.", "The remaining notes are on the crystal's structure and ground state.", "r²SCAN+U can choose the wrong magnetic order, or give one to a crystal that really has none."], "values": {"band_gap_eV": 1.25, "gap_type": "indirect, but nearly direct", "valence_top_at": "near k = (0, 0.13, 0)", "conduction_bottom_at": "Γ", "least_direct_gap_eV": 1.27, "least_direct_gap_at": "near k = (0.25, 0, 0)", "sizes_of_the_largest_moments_within_atomic_spheres_μB": {"Mn": 4.1, "F": 0.11}}, "structure": {"cell": {"a": 9.683, "b": 4.693, "c": 4.591}, "sites": [["Mn", "2a", 0, 0.2449, 0], ["Mn", "4b", 0.1742, 0.7087, 0.4646], ["O", "4b", 0.1712, 0.4426, 0.1576], ["F", "2a", 0, 0.5085, 0.6491], ["F", "2a", 0, 0.8991, 0.2861], ["F", "4b", 0.1605, 0.0145, 0.7583]], "relaxed_in": "r²SCAN+U (U = 1.7 eV on Mn)", "starting_structure": "a calculated one from the Materials Project"}, "ground_state": {"method": "r²SCAN+U", "program": "dft", "energy_above_hull_meV_per_atom": 44, "band_gap_eV": 0.34, "magnetic_order": "ferromagnetic"}, "notes_on_the_results": {"notes": ["At their nearest, the two edges' k-points lie 0.17 Å⁻¹ apart.", "Both edges belong to the majority spin.", "The remaining notes are on the crystal's structure and ground state.", "Another structure of this formula, one from the Materials Project in space group P4_2/mnm, lies 14 meV per atom below the crystal."]}, "run_times": {"this_property": ["HSE06 single point with band energies (18 atoms, 75 k-points, bands at 13 k-points, spin-polarised): 2.4 min on 16 vCPUs (Intel Xeon)."]}}